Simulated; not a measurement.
{"formula": "La4CoZn2", "space_group": "P2_1/m", "property": "plasma frequency and Fermi velocity", "method": {"name": "r²SCAN", "program": "The DFT code and BoltzTraP2 26.3.1", "known_error": "In our tests on 28 metals, its plasma frequencies missed the measured ones by 13% in the median and were mostly too high, most of all in the magnets Fe and FeSn, at 1.7 and 2.6 times the measured."}, "notes": ["BoltzTraP2 interpolated the bands from 1156 irreducible k-points. The sums over the Fermi surface are at 300 K, without spin–orbit coupling. The plasma frequency is Drude's, unscreened. All electrons are taken to have one mean free path λ, which isn't calculated. Correlations that make electrons heavier are left out.", "The remaining notes are on the crystal's structure and ground state.", "r²SCAN puts the magnetic metals Cr, Fe and Co too low in energy beside many of their compounds, so one that has been made can seem unstable, most of all where that element is among its competing phases."], "structure": {"cell": {"a": 7.095, "b": 7.045, "c": 8.454, "beta": 114.8}, "sites": [["La", "2e", 0.1842, 0.25, 0.0979], ["La", "2e", 0.7714, 0.25, 0.6458], ["La", "4f", 0.3468, 0.0182, 0.7227], ["Co", "2e", 0.4026, 0.25, 0.3906], ["Zn", "2e", 0.0446, 0.25, 0.3909], ["Zn", "2e", 0.7189, 0.25, 0.0113]], "relaxed_in": "r²SCAN", "starting_structure": "a calculated one from the Alexandria database"}, "values": {"plasma_frequency_eV": 2.24, "rms_fermi_velocity_1e5_m_per_s": 2.55, "resistivity_times_mean_free_path_1e-16_ohm_m2": 26.5, "lowest_plasma_frequency_eV": 1.91, "highest_plasma_frequency_eV": 2.52, "resistivity_times_mean_free_path_along_best_axis_1e-16_ohm_m2": 21.2, "resistivity_times_mean_free_path_along_worst_axis_1e-16_ohm_m2": 35.2}, "ground_state": {"method": "r²SCAN", "program": "dft", "energy_above_hull_meV_per_atom": 67, "magnetic_order": "none"}, "notes_on_the_results": {"notes": ["The plasma frequency is 2.52 eV at 2° from [101], 2.25 along b and 1.91 at 9° from [10−1], with a root mean square of 2.24. On their own k-mesh, these sums have 0.81 states per eV and atom at the Fermi level.", "The resistivity times λ is 21.2 × 10⁻¹⁶ Ω m² at 5° from [101], 26.7 along b and 35.2 at 6° from [10−1], with a harmonic mean of 26.5."]}, "run_times": {"this_property": ["r²SCAN single point with band energies, 7 runs (14 atoms, 120 k-points): from 23 s (bands at 66 k-points) to 87 s (bands at 1,156 k-points) on 16 vCPUs (AMD EPYC), summing to 5.2 min.", "BoltzTraP2, band interpolation and Boltzmann transport, 4 runs (14 atoms, 10 bands): from 3 s (162 irreducible k-points) to 9 s (1,156 irreducible k-points) on 4 vCPUs (AMD EPYC), summing to 21 s.", "Together these used 84 vCPU-minutes."]}}